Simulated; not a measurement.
{"formula": "MgMnCu4In2", "space_group": "P4/mmm", "property": "relaxed structure and formation energy", "method": {"name": "r²SCAN", "program": "dft", "known_error": "On magnetic metals in our tests, it missed measured formation enthalpies by 0.08 eV per atom and volumes by 2% on average. Its competing phases and elements may have used any of our builds. Put on one zero, their energies agreed within 0.13 meV per atom in nine of ten, but about one magnetic run in fifty ended in another state."}, "notes": ["A learned potential took the relaxation's first steps, and DFT finished it. No distortion of lower symmetry was looked for, except any that an order of spins or orbitals brings, so the crystal may be unstable against one.", "The hull is built from a list of measured and predicted phases of these elements, in the same method. Most of those were relaxed by a learned potential and then loosely by DFT, which in a few left the potential's cell as it was.", "In our tests the cohesive energies of 22 transition metals missed by 0.4 eV per atom on average, and a compound carries its elements' errors in proportion.", "The states at the Fermi level are averaged over about 0.1 eV.", "A label such as In1 counts that element's sites, in the structure's order.", "Our list of phases has no other structure of this formula, so none was compared.", "r²SCAN can give a metal moments that are too large, or that the real one lacks, and can choose the wrong order."], "values": {"formation_energy_eV_per_atom": -0.07, "energy_above_hull_meV_per_atom": 46, "cohesive_energy_eV_per_atom": 3.23, "band_gap_eV": 0.0, "states_at_fermi_level_per_eV_per_atom": 0.25, "unenhanced_sommerfeld_coefficient_mJ_per_K2_per_mol_of_atoms": 0.6, "density_g_per_cm3": 7.69, "volume_Å3_per_atom": 15.19, "magnetic_order": "ferromagnetic", "kind_of_order_is_decided_in_this_method": true, "net_moment_μB_per_formula_unit": 4.08, "dimensions_of_bonding": 3, "is_polar": false, "nearest_neighbours_Å": {"Cu–In": 2.67, "Mn–Cu": 2.67, "Mg–Cu": 2.74}, "neighbours": {"Mg": "8 Cu at 2.74 Å and 6 In (2 at 3.09 and 4 at 3.14 Å)", "Mn": "8 Cu at 2.67 Å and 6 In (2 at 3.09 and 4 at 3.14 Å)", "Cu": "2 Mn at 2.67 Å, 4 In (2 at 2.67 and 2 at 2.74 Å), 2 Mg at 2.74 Å and 6 Cu (1 at 2.97, 4 at 3.14 and 1 at 3.22 Å)", "In1": "8 Cu at 2.67 Å, 2 Mg at 3.09 Å and 4 Mn at 3.14 Å", "In2": "8 Cu at 2.74 Å, 2 Mn at 3.09 Å and 4 Mg at 3.14 Å"}, "lowest_mixture_of_other_formulas": [{"formula": "MgCu4In", "space_group": "F-43m", "share_of_atoms": 0.45, "formation_energy_eV_per_atom": -0.121, "structure_is_from": "the Materials Project"}, {"formula": "MgCu2In2", "space_group": "P-3m1", "share_of_atoms": 0.25, "formation_energy_eV_per_atom": -0.12, "structure_is_by_analogy": true}, {"formula": "Mn2Cu", "space_group": "I4/mmm", "share_of_atoms": 0.188, "formation_energy_eV_per_atom": -0.118, "structure_is_from": "our own calculations"}, {"formula": "CuIn2", "space_group": "Fm-3m", "share_of_atoms": 0.113, "formation_energy_eV_per_atom": -0.078, "structure_is_by_analogy": true}], "energy_above_that_mixture_meV_per_atom": 46}, "structure": {"cell": {"a": 4.434, "c": 6.181}, "sites": [["Mg", "1a", 0, 0, 0], ["Mn", "1d", 0.5, 0.5, 0.5], ["Cu", "4i", 0, 0.5, 0.2601], ["In", "1b", 0, 0, 0.5], ["In", "1c", 0.5, 0.5, 0]], "relaxed_in": "r²SCAN", "before_relaxation": {"source": "a calculated one from the Open Quantum Materials Database", "space_group": "P4/mmm", "cell": {"a": 4.423, "c": 6.224}, "sites": [["Mg", "1a", 0, 0, 0], ["Mn", "1d", 0.5, 0.5, 0.5], ["Cu", "4i", 0, 0.5, 0.2585], ["In", "1b", 0, 0, 0.5], ["In", "1c", 0.5, 0.5, 0]]}}, "notes_on_the_results": {"notes": ["The formation energy is relative to hcp Mg, antiferromagnetic δ-Mn (lower in r²SCAN than its usual form), fcc Cu and tetragonal In."]}, "run_times": {"relaxation_and_ground_state": ["The learned potential PET-OMat, first guess at the structure, which DFT may not use (8 atoms): 9 s on 4 vCPUs (Intel Xeon).", "r²SCAN single point, 7 runs (spin-polarised): from 10 s (8 atoms, 72 k-points) to 45 s (8 atoms, 768 k-points) on 4 vCPUs (Intel Xeon), summing to 3.9 min.", "r²SCAN single point, 4 runs (spin-polarised): from 8 s (16 atoms, 128 k-points, light settings) to 58 s (16 atoms, 384 k-points) on 16 vCPUs, summing to 2.0 min.", "r²SCAN relaxation, 2 runs (spin-polarised, 5 steps): 13 s (8 atoms, 294 k-points) and 27 s (16 atoms, 144 k-points) on 16 vCPUs (Intel Xeon).", "r²SCAN single point with band energies (8 atoms, 768 k-points, bands at 186 k-points, spin-polarised): 32 s on 16 vCPUs (Intel Xeon).", "Together these used 68 vCPU-minutes."]}}